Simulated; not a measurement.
{"formula": "BaEu2ZnO5", "space_group": "Pnma", "property": "a calculation that gave no result", "of": "the electronic and static permittivities, Born charges and optical vibrations at Γ", "method": {"name": "the dielectric response, starting from the crystal as relaxed in HSE06+D3", "program": "our DFT code", "in_general": "Perturbation theory gives the electronic permittivity and, except in most magnets, the Born charges. Where it can't take the ground state's functional, another stands in. Harmonic vibrations give the ions' part. Against measurements, r²SCAN's electronic permittivity was typically 5% off (HSE06's 2%), at worst 31% high or 66% low, and the top frequency 3%. Across 120 crystals, r²SCAN's static permittivity was typically 4% off below 20, and 21% above. Our DFT code gives the electrons' response and force constants. A repeat uses VASP. Our own scripts take slopes where runs give only forces or Berry phases, impose symmetry and sum rules, find the modes, and apply Gonze and Lee's formulas."}, "notes": ["Its times may leave out other runs that it had begun."], "structure": {"cell": {"a": 12.382, "b": 5.719, "c": 7.106}, "sites": [["Ba", "4c", 0.0993, 0.25, 0.0753], ["Eu", "4c", 0.2083, 0.25, 0.6191], ["Eu", "4c", 0.426, 0.25, 0.8973], ["Zn", "4c", 0.3499, 0.25, 0.3074], ["O", "4c", 0.402, 0.25, 0.5683], ["O", "8d", 0.0651, 0.5048, 0.6687], ["O", "8d", 0.2247, 0.0036, 0.3549]], "relaxed_in": "HSE06+D3", "starting_structure": "a measured one from the Crystallography Open Database"}, "notes_on_the_results": {"notes": ["The electrons, or their response, did not reach self-consistency."]}, "run_times": {"this_calculation": ["Our DFT code, HSE06+D3 DFPT Γ-point phonons with their ground state, with its SCF unconverged, 2 runs (72 atoms, 4 k-points, spin-polarised): 7.6 to 15 min each on 32 vCPUs (Intel Xeon)."]}}